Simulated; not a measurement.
{"formula": "ZrSn2", "space_group": "Fddd", "property": "core-level binding energy in X-ray photoemission", "of": {"line": "Sn 3d5/2"}, "method": {"name": "HSE06 without the valence electrons' spin–orbit coupling, with a core electron lifted to the Fermi level on one atom in a supercell of 24 atoms, and the valence electrons relaxed (ΔSCF)", "program": "dft", "known_error": "In our tests without moments, this calculation in HSE06 put 15 measured lines of elements past Ti too low by 0.4 to 2.8 eV, so only differences between one element's crystals should be set against measurements."}, "notes": ["The energies are the calculation's own, with no measured line to set their scale. In the supercell, the DFT code's search for a lower state of the electrons was off. Satellites, vibrations and surfaces are left out."], "caution": "The crystal's structure or ground state is in some doubt; see the notes after the results.", "structure": {"origin_choice": 2, "cell": {"a": 5.692, "b": 9.658, "c": 9.952}, "sites": [["Zr", "8a", 0.125, 0.125, 0.125], ["Sn", "16f", 0.125, 0.456, 0.125]], "relaxed_in": "r²SCAN", "starting_structure": "a calculated one from the Materials Project"}, "values": {"binding_energy_from_the_fermi_level_eV": 482.16, "counted_from": "the Fermi level"}, "ground_state": {"method": "r²SCAN", "program": "dft", "energy_above_hull_meV_per_atom": 0, "magnetic_order": "none"}, "notes_on_the_results": {"notes": ["The same calculation in plain r²SCAN gives 484.62 eV. Part of that difference is the core's own, and alike in all of the element's crystals.", "The remaining notes are on the crystal's structure and ground state.", "Learned potentials relaxed some other structures of this formula and put them higher, and DFT didn't calculate them, so one may still be lower."]}, "run_times": {"this_property": ["HSE06 single point (6 atoms, 192 k-points): 46 s on 16 vCPUs (AMD EPYC).", "HSE06 ΔSCF core-level binding energy from a ground state and a spin-polarised core-hole run (24 atoms, 48 k-points): 21 min on 32 vCPUs (AMD EPYC).", "r²SCAN single point (6 atoms, 192 k-points): 7 s on 4 vCPUs (AMD EPYC).", "r²SCAN ΔSCF core-level binding energy from a ground state and a spin-polarised core-hole run (24 atoms, 48 k-points): 63 s on 16 vCPUs (AMD EPYC).", "Together these used 12 vCPU-hours."]}}